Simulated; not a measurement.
{"formula": "Na2AgTiF8", "space_group": "Cmmm", "property": "electric field gradients and quadrupole couplings", "method": {"name": "r²SCAN", "program": "dft", "known_error": "In our tests on 74 crystals, none a known magnet or with a U, 83 quadrupole couplings lay typically 10% from the measured ones, but small ones can be far off, and in four salts with nearly degenerate d orbitals Fe's Mössbauer splittings were mostly 1.6 to 3 times too large."}, "notes": ["The gradients are for atoms at rest. Vzz is the tensor's principal value of largest size. A coupling is the size of eQVzz/h, for the isotope's tabulated quadrupole moment Q (Stone, IAEA, INDC(NDS)-0833, 2021). A site's number counts its element's sites in the structure's order.", "The gradients are those of the magnetic state, whose order, uneven filling of the orbitals or slight distortion can give a site a gradient or an asymmetry that the structure's symmetry forbids. Where it makes a site's atoms differ, the largest is given. An NQR line leaves out the hyperfine field of that order, which would split it.", "The remaining notes are on the crystal's structure and ground state.", "r²SCAN can choose the wrong magnetic order, or give one to a crystal that really has none."], "caution": "Some of these results are doubtful; see the notes after them.", "structure": {"cell": {"a": 6.825, "b": 7.115, "c": 6.854}, "sites": [["Na", "4k", 0, 0, 0.2531], ["Ag", "2b", 0.5, 0, 0], ["Ti", "2c", 0.5, 0, 0.5], ["F", "4g", 0.2072, 0, 0], ["F", "4h", 0.2273, 0, 0.5], ["F", "8n", 0, 0.319, 0.2994]], "relaxed_in": "r²SCAN", "starting_structure": "a calculated one from the Alexandria database"}, "values": {"sites": {"Na": {"Vzz_1e21_V_per_m2": -0.41, "asymmetry": 0.53, "Vzz_axis": "along c", "isotope": "23Na", "quadrupole_coupling_size_MHz": 1.03, "highest_NQR_line_MHz": 0.536}, "Ag": {"Vzz_1e21_V_per_m2": 8.82, "asymmetry": 0.51}, "Ti": {"Vzz_1e21_V_per_m2": 2.14, "asymmetry": 0.68, "isotope": "49Ti", "quadrupole_coupling_size_MHz": 12.8, "highest_NQR_line_MHz": 2.6}, "F1": {"Vzz_1e21_V_per_m2": 14.5, "asymmetry": 0.07}, "F2": {"Vzz_1e21_V_per_m2": 4.9, "asymmetry": 0.23}, "F3": {"Vzz_1e21_V_per_m2": -4.92, "asymmetry": 0.93}}}, "ground_state": {"method": "r²SCAN", "program": "dft", "energy_above_hull_meV_per_atom": 37, "magnetic_order": "antiferromagnetic"}, "notes_on_the_results": {"notes": ["Where the asymmetry is near 1, Vzz's sign and axis say little.", "The remaining notes are on the crystal's structure and ground state.", "Without a U, the gap in r²SCAN of a compound with moments on an open d shell can be several times too narrow."]}, "run_times": {"this_property": ["r²SCAN single point with electric field gradients (24 atoms, 128 k-points, spin-polarised): 24 s on 16 vCPUs (Intel Xeon)."]}}